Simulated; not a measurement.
{"material": "amorphous Sb₃₃Se₆₇", "nominal_atomic_percent": {"Sb": 33.0, "Se": 67.0}, "how_its_cells_were_made": "A learned potential (a NEP) made 4 melts of about 100 atoms. Molecular dynamics on the forces of r²SCAN+rVV10, by our DFT code at Γ and a low cutoff, cooled them from 1200 to 300 K at 14 K/ps, under 0.3 GPa. The same functional and build, without spin, then relaxed each glass's atoms and volume at 0 K. The load was chosen to bring six trial glasses near their measured densities when a learned potential cooled them. So fast a quench leaves more disorder than a real glass has, and keeps some of its melt's bonds. The composition may really crystallise or unmix.", "cell": "Number 3 of 4. One cell's values scatter about the glass's.", "atoms_in_the_cell": {"Sb": 32, "Se": 65}, "structure": {"method": "A quench on DFT's forces, last relaxed in r²SCAN+rVV10 by our DFT code.", "cubic_cell_side_angstrom": 14.455, "positions_angstrom": {"Sb": [[7.16, 7.99, 10.51], [12.52, 2.97, 9.51], [3.26, 0.32, 5.52], [13.89, 8.88, 14.38], [6.21, 9.54, 0.81], [7.58, 2.63, 6.19], [2.9, 8.42, 9.92], [5.54, 1.95, 13.24], [7.91, 12.73, 12.27], [9.1, 11.94, 5.05], [3.99, 4.28, 5.31], [10.42, 6.37, 10.13], [3.43, 5.06, 12.71], [1.66, 12.8, 8.72], [14.29, 5.71, 12.39], [0.17, 8.78, 7.05], [3.56, 1.65, 9.62], [8.38, 1.85, 10.64], [5.66, 11.41, 6.74], [14.01, 6.42, 3.85], [1.97, 11.25, 12.37], [1.75, 1.89, 0.93], [11.31, 11.58, 12.72], [6.42, 5.72, 1.4], [10.05, 8.17, 0.68], [10.39, 0.25, 8.33], [1.36, 11.4, 4.79], [7.77, 1.99, 2.26], [12.85, 14.19, 0.56], [7.68, 7.79, 6.67], [3.51, 7.11, 2.73], [14.2, 2.67, 4.53]], "Se": [[6.81, 14.14, 9.88], [12.07, 0.57, 10.34], [12.31, 6.19, 8.33], [5.57, 3.82, 7.32], [4.86, 14.35, 11.19], [13.95, 3.11, 12.5], [11.55, 11.52, 2.32], [2.02, 4.77, 6.95], [10.62, 6.24, 2.34], [1.6, 5.39, 10.59], [1.19, 8.28, 3.07], [6.4, 3.42, 11.23], [9.74, 3.02, 3.64], [2.47, 10.02, 6.66], [7.57, 13.16, 6.77], [9.13, 6.49, 13.28], [0.91, 13.66, 6.28], [7.6, 12.5, 2.96], [10.65, 3.97, 11.12], [2.28, 8.67, 12.46], [4.94, 6.83, 9.8], [6.21, 1.5, 4.25], [4.17, 11.88, 13.75], [2.99, 2.44, 12.53], [11.79, 13.24, 6.73], [12.81, 5.77, 1.64], [9.17, 11.2, 14.12], [12.67, 2.17, 1.44], [12.07, 9.1, 12.49], [8.83, 14.09, 1.75], [1.24, 0.54, 10.01], [4.29, 14.26, 7.83], [5.59, 7.34, 14.01], [1.54, 5.66, 14.37], [14.17, 9.74, 9.48], [13.28, 13.09, 2.87], [12.58, 9.43, 2.21], [1.21, 4.46, 3.38], [11.1, 2.58, 7.36], [9.78, 11.96, 10.61], [7.73, 9.58, 8.5], [6.83, 9.91, 4.99], [5.91, 10.15, 11.6], [11.47, 8.32, 7.64], [10.16, 8.02, 5.75], [0.43, 11.22, 0.04], [3.58, 12.73, 1.39], [1.04, 2.64, 6.9], [10.46, 14.25, 5.02], [4.26, 12.54, 4.64], [8.31, 5.82, 8.75], [4.28, 10.7, 9.99], [4.42, 6.83, 5.16], [0.99, 0.76, 3.29], [0.73, 14.45, 13.97], [8.39, 4.61, 4.72], [7.97, 8.26, 2.31], [4.04, 0.58, 1.34], [8.81, 0.76, 12.95], [13.45, 10.48, 5.59], [13.63, 12.02, 9.29], [8.37, 4.64, 0.01], [11.97, 3.01, 13.79], [4.24, 9.56, 2.51], [4.64, 3.89, 0.61]]}}, "density": {"method": "The volume that r²SCAN+rVV10 gave in our DFT code, after its own quench.", "known_error": "It wasn't checked against measurements of glasses with Sb or Te.", "g_per_cm3": 4.96}, "thermal_conductivity": {"method": "Calculated by the harmonic theory of Allen and Feldman, in r²SCAN+rVV10 without spin, by our plane-wave PAW DFT code. That relaxed the cell's atoms again at its volume, to 0.003 eV/Å, and found its force constants by perturbation theory, at 300 eV and Γ. They were interpolated to 4×4×4 wavevectors, with the long-ranged forces of the Born charges. A mode's diffusivity sums its couplings to the others by the heat flux, and we gave that sum's delta function a Gaussian's standard deviation of 0.34 meV, which is four spacings of the lower half of the modes. The modes have Bose–Einstein statistics, and the structure is frozen at every temperature. Anharmonicity, the long free paths of sound waves, any electrons' heat and a film's interfaces are left out.", "known_error": "It usually reads low, and it failed its check on changes. For about 35 chalcogenide glasses and films at room temperature, it gave a median of about 0.75 of the measured value, and 0.6 to 1.15 for eight in ten. Most bulk selenides read about 0.7, as did Ge₂Sb₂Te₅, the best-measured film, while one laboratory's films and two Te-rich glasses mostly read high. It followed the changes among bulk Ge–Ga–Se glasses, but among like tellurides it did worse than assuming none. Other temperatures are unchecked, and many such glasses soften or crystallise below 600 K. Those checks were on cells that learned potentials had cooled, and none has tested cells that DFT cooled.", "at_300_k_w_per_m_k": 0.134, "along_x_y_and_z_at_300_k_w_per_m_k": [0.144, 0.142, 0.117], "by_temperature_w_per_m_k": {"100 K": 0.122, "150 K": 0.129, "200 K": 0.132, "250 K": 0.133, "300 K": 0.134, "400 K": 0.135, "500 K": 0.136, "600 K": 0.136}}, "dielectric_response": {"method": "Perturbation theory in r²SCAN+rVV10 by our DFT code, on one shifted k-point, with the ions' part from the harmonic modes at Γ. One soft mode can dominate that part in a cell.", "known_error": "These weren't checked against measurements, and defect levels in a quenched cell's gap can inflate them. In 99 chalcogenide cells the electronic constant was a median 6% above that of a method in VASP, and the static one 9%.", "electronic_dielectric_constant": 9.1, "static_dielectric_constant": 16.6, "mean_born_charges_e": {"Sb": 2.71, "Se": -1.33}}, "run_times": ["r²SCAN+rVV10 relaxation, perturbation theory with a field and Allen–Feldman sums in our DFT code (97 atoms): 2,929 s on 16 vCPUs (Intel Xeon)."]}